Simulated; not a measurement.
{"formula": "CdSiAsP", "space_group": "Cc", "property": "point defect", "of": {"defect": "Al on Si's site"}, "method": {"name": "r²SCAN supercell at one k-point, searched from several starting structures in PBEsol, corrected for its size, and set against HSE06's band edges", "program": "VASP 6.6.1, with our DFT code for the band edges and the permittivity, and pydefect 0.10.1 for the correction", "known_error": "Twenty-four acceptors' levels were 0.26 eV from measured ones on average, and mostly too deep; formation energies were 0.5 eV off for Schottky and Frenkel pairs, nearly all in halides, and a like calculation of neutral oxygen vacancies was 0.8 eV off."}, "notes": ["Charges from +1 to −1 were calculated, in a supercell of 48 atoms whose images lie 10.6 Å apart. There, at one mean-value k-point, away from Γ, VASP relaxed ten defect structures with PBEsol, and then, with r²SCAN, the best at each charge that the defect held. A relaxation stops, often at its first step in the second functional, once it is predicted to gain under 4 meV more in the first or 8 meV in the second, and that gain is counted. One that runs out of steps may have up to 50 meV left. The size correction (after Kumagai and Oba) uses a static permittivity of 12.5 to 13.2 by axis.", "Only the nearest neighbours are listed, so longer bonds may be left out.", "The remaining notes are on the crystal's structure and ground state.", "The gap in r²SCAN is typically 20 to 30% too narrow, by our tests."], "caution": "Some of these results are doubtful; see the notes after them.", "structure": {"cell": {"a": 8.217, "b": 8.213, "c": 6.694, "beta": 127.05}, "sites": [["Cd", "4a", 0, 0.1332, 0], ["Si", "4a", 0.0128, 0.38, 0.5], ["As", "4a", 0.1545, 0.1443, 0.7493], ["P", "4a", 0.1121, 0.3991, 0.251]], "relaxed_in": "r²SCAN", "starting_structure": "a calculated one from the Open Quantum Materials Database"}, "values": {"host_band_gap_eV": 1.82, "stable_charges": [0, -1], "transition_levels": [{"charges": "0/-1", "above_valence_band_eV": 0.02, "below_conduction_band_eV": 1.79, "kind": "shallow acceptor"}], "formation_energy_with_fermi_level_at_valence_band_top_eV": {"0": 1.04, "-1": 1.06}, "formation_energy_with_fermi_level_in_mid_gap_eV": 0.15, "growth_for_these_energies": {"favours_the_defect": "most", "chemical_potentials_from_elements_at_0_K_eV": {"Al": -1.21, "Si": -0.37}, "in_equilibrium_with": ["solid CdSiAs₂ from the Materials Project", "solid CdSiP₂ from the Materials Project", "solid AlP from the Materials Project", "solid Cd₃As₂ from the Materials Project", "solid CdAs₂ from the Materials Project"]}}, "ground_state": {"method": "r²SCAN", "program": "our DFT code", "energy_above_hull_meV_per_atom": 3, "magnetic_order": "none"}, "notes_on_the_results": {"notes": ["Aligned by the mean electrostatic potential, HSE06's valence-band top lies 0.24 eV below r²SCAN's, and its conduction-band bottom 0.11 eV above r²SCAN's, whose gap is 1.46 eV with the supercell's settings. Unless it is said below, a deep level stays put while those edges move, so its depth changes by that edge's shift.", "The level (0/−1) is shallow: no deeper state of its hole was found by a search that began in PBEsol, and a hydrogen-like model with a calculated band mass of 0.3 free-electron masses binds it by roughly 0.024 eV.", "At a charge of −1, it has 2 P at 2.34 Å and 2 As at 2.42 Å, where Si had 2 P at 2.26 Å and 2 As at 2.36 Å.", "These energies put the crystal 3 meV per atom above its competing phases of other formulas, which is within the functional's error, so it is taken as level with them, which narrows the chemical potentials' range or fixes them.", "With the Fermi level at the valence-band top, the formation energy is 2.57 eV at a charge of +1. By these runs that charge is never stable, and in a larger cell the defect may not keep it.", "With the Fermi level less than 0.75 eV below the conduction-band bottom its energy is below zero, so it would form until it had pushed the Fermi level back."]}, "run_times": {"this_property": ["Our DFT code, r²SCAN single point (8 atoms, 60 k-points): 10 s on 4 vCPUs (AMD EPYC).", "Our DFT code, HSE06 single point with band energies (8 atoms, 80 k-points, bands at 4 k-points): 86 s on 16 vCPUs (AMD EPYC).", "Our DFT code, r²SCAN single point with band energies (8 atoms, 5×5×5 k-mesh, bands at 4 k-points): 13 s on 4 vCPUs (AMD EPYC).", "Our DFT code, r²SCAN DFPT Γ-point phonons, permittivity and Born charges with their ground state (8 atoms, 128 k-points, further k-points of its own for the field's response): 90 s on 16 vCPUs (AMD EPYC).", "pydefect, finite-size charge corrections, 9 runs: 2 to 3 s each on 4 vCPUs (AMD EPYC), summing to 19 s.", "Its runs, timed or not, include those on the perfect crystal, and any on an element, but not those behind its hull of competing phases."]}}